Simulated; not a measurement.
{"formula": "La4SBr5", "space_group": "C2/m", "property": "relaxed structure and formation energy", "method": {"name": "r²SCAN+rVV10", "program": "dft"}, "notes": ["A learned potential took the relaxation's first steps, and DFT finished it. No distortion of lower symmetry was looked for, except any that an order of spins or orbitals brings, so the crystal may be unstable against one.", "The hull is built from a list of measured and predicted phases of these elements, in the same method. Most of those were relaxed by a learned potential and then loosely by DFT, which in a few left the potential's cell as it was.", "The states at the Fermi level are averaged over about 0.1 eV.", "A label such as La1 counts that element's sites, in the structure's order.", "Our list of phases has no other structure of this formula, so none was compared."], "structure": {"cell": {"a": 18.558, "b": 4.082, "c": 8.613, "beta": 105.67}, "sites": [["La", "4i", 0.1539, 0, 0.0827], ["La", "4i", 0.5007, 0, 0.2246], ["S", "2a", 0, 0, 0], ["Br", "2c", 0, 0, 0.5], ["Br", "4i", 0.3296, 0, 0.1814], ["Br", "4i", 0.33, 0, 0.6469]], "relaxed_in": "r²SCAN+rVV10", "before_relaxation": {"source": "a calculated one from the Alexandria database", "space_group": "C2/m", "cell": {"a": 18.77, "b": 4.145, "c": 8.708, "beta": 104.02}, "sites": [["La", "4i", 0.151, 0, 0.0802], ["La", "4i", 0.4985, 0, 0.2197], ["S", "2a", 0, 0, 0], ["Br", "2c", 0, 0, 0.5], ["Br", "4i", 0.3276, 0, 0.1724], ["Br", "4i", 0.3351, 0, 0.6581]]}}, "values": {"formation_energy_eV_per_atom": -2.072, "energy_above_hull_meV_per_atom": 11, "cohesive_energy_eV_per_atom": 4.81, "band_gap_eV": 0.0, "states_at_fermi_level_per_eV_per_atom": 0.25, "unenhanced_sommerfeld_coefficient_mJ_per_K2_per_mol_of_atoms": 0.58, "density_g_per_cm3": 5.22, "volume_Å3_per_atom": 31.41, "magnetic_order": "none", "dimensions_of_bonding": 3, "is_polar": false, "nearest_neighbours_Å": {"La–S": 2.75, "La–Br": 3.03}, "neighbours": {"La1": "1 S at 2.75 Å, 5 Br (2 at 3.05, 2 at 3.13 and 1 at 3.14 Å) and 4 La (2 at 3.91 and 2 at 3.95 Å) [LaSBr₅ octahedron, angles 81 to 96°]", "La2": "2 S at 2.81 Å, 4 Br (1 at 3.03, 1 at 3.10 and 2 at 3.13 Å) and 5 La (1 at 3.86, 2 at 3.91 and 2 at 3.95 Å) [LaS₂Br₄ octahedron, angles 81 to 96°]", "S": "6 La (2 at 2.75 and 4 at 2.81 Å)", "Br1": "4 La at 3.13 Å", "Br2": "4 La (1 at 3.10, 2 at 3.13 and 1 at 3.14 Å)", "Br3": "3 La (1 at 3.03 and 2 at 3.05 Å)"}, "lowest_mixture_of_other_formulas": [{"formula": "La3SBr3", "space_group": "I4_132", "share_of_atoms": 0.7, "formation_energy_eV_per_atom": -2.085, "structure_is_from": "Alexandria"}, {"formula": "La2Br5", "space_group": "P2_1/m", "share_of_atoms": 0.233, "formation_energy_eV_per_atom": -2.213, "structure_is_from": "the Materials Project"}, {"formula": "LaBr", "space_group": "P6_3/mmc", "share_of_atoms": 0.067, "formation_energy_eV_per_atom": -1.605, "structure_is_by_analogy": true}], "energy_above_that_mixture_meV_per_atom": 11}, "notes_on_the_results": {"notes": ["Through its 1 S and 5 Br, La1 shares edges with 8 La, and corners with 2 La (La–S/Br–La 172 to 180°). Through its 2 S and 4 Br, La2 shares edges with 8 La, and corners with 5 La (La–S/Br–La 172 to 180°).", "The formation energy is relative to double hcp La, orthorhombic S₈ and solid Br₂.", "No lower state came from starting with parallel spins."], "on_the_method": {"known_error": "On compounds with a large volume per atom in our tests, it missed measured formation enthalpies by 0.06 eV per atom and volumes by 1.7% on average. Its competing phases and elements may have used any of our builds. Put on one zero, their energies agreed within 0.13 meV per atom in nine of ten, but about one magnetic run in fifty ended in another state."}}, "run_times": {"relaxation_and_ground_state": ["The learned potential PET-MAD, first guess at the structure, which DFT may not use (10 atoms): 16 s on 4 vCPUs (AMD EPYC).", "r²SCAN+rVV10 single point, 2 runs (10 atoms): 18 s (80 k-points, light settings) and 30 s (36 k-points, spin-polarised) on 4 vCPUs (Intel Xeon).", "r²SCAN+rVV10 single point, 3 runs (10 atoms): from 7 s (80 k-points, spin-polarised, light settings) to 16 s (288 k-points) on 16 vCPUs, summing to 31 s.", "r²SCAN+rVV10 relaxation (10 atoms, 135 k-points, 6 steps): 18 s on 16 vCPUs (Intel Xeon).", "r²SCAN+rVV10 single point with band energies (10 atoms, 160 k-points, bands at 225 k-points): 22 s on 16 vCPUs (Intel Xeon).", "Together these used 23 vCPU-minutes."]}}